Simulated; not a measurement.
{"formula": "SbI5Cl6", "space_group": "P-1", "property": "Mössbauer parameters", "of": {"nucleus": "121Sb"}, "method": {"name": "r²SCAN+rVV10", "program": "dft", "known_error": "In our tests its isomer shifts missed 16 measured ones by 0.5 mm/s on average, and its quadrupole couplings missed 83 measured ones of various elements, three of them Sb's, by 10% in the median."}, "notes": ["The parameters are for atoms at rest. Velocities are for the γ ray of 37.13 keV. The coupling is eQVzz, for the ground level's tabulated quadrupole moment Q of −543 mb (Stone, IAEA, INDC(NDS)-0833, 2021).", "The isomer shift is against InSb, from the density at the nucleus by a straight line that is fitted to the measured shifts of 16 sites. In our tests that line put InSb itself at +0.47 mm/s, and not at zero. How well it ranks similar crystals hasn't been tested.", "Spin–orbit coupling is left out, which can move the gradients at and beside Sb and I. In our tests it moved some heavy elements' by next to nothing, and Bi's in Bi₂Se₃ by over half."], "caution": "The crystal's structure or ground state is in some doubt; see the notes after the results.", "structure": {"cell": {"a": 7.601, "b": 7.601, "c": 8.011, "alpha": 89.38, "beta": 112.21, "gamma": 95.99}, "sites": [["Sb", "1a", 0, 0, 0], ["I", "1g", 0, 0.5, 0.5], ["I", "2i", 0.3803, 0.6131, 0.7624], ["I", "2i", 0.4439, 0.6697, 0.281], ["Cl", "2i", 0.0773, 0.3086, 0.0474], ["Cl", "2i", 0.2367, 0.9945, 0.8721], ["Cl", "2i", 0.2389, 0.9627, 0.3041]], "relaxed_in": "r²SCAN+rVV10", "starting_structure": "a calculated one from the Open Quantum Materials Database"}, "values": {"sites": {"Sb": {"isomer_shift_mm_per_s": 4.18, "quadrupole_coupling_mm_per_s": -4.13, "Vzz_1e21_V_per_m2": 9.43, "asymmetry": 0.53, "Vzz_axis": "towards a neighbouring Cl"}}}, "ground_state": {"method": "r²SCAN+rVV10", "program": "dft", "energy_above_hull_meV_per_atom": 0, "magnetic_order": "none"}, "notes_on_the_results": {"notes": ["By Löwdin's projections, Sb's valence shell holds 1.29 s and 2.16 p electrons, of which the p orbital along the axis of Vzz holds 0.71 electrons, and the two across it 0.72 each on average. These counts move charge from anions to cations, so they compare only between sites with like neighbours, and to about 0.03 electron. In our tests an imbalance of under 0.2 electron followed the gradient poorly. In a few test crystals an s electron was worth about −19 mm/s of shift, and a p electron +1.", "The remaining notes are on the crystal's structure and ground state.", "In our tests on crystals of molecules, so narrow a gap in r²SCAN+rVV10 was typically 25 to 40% narrower than HSE06's, which may itself be too narrow."]}, "run_times": {"this_property": ["r²SCAN+rVV10 single point with electric field gradients (12 atoms, 100 k-points): 26 s on 16 vCPUs (Intel Xeon).", "r²SCAN+rVV10 single point (12 atoms, 100 k-points): 47 s on 16 vCPUs (Intel Xeon).", "Together these used 19 vCPU-minutes."]}}